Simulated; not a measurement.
{"title": "the first reaction of H• near the Ge–Si dimer bond of (*Ge)₂(*SiH)GeH, on Si₀.₅Ge₀.₅(100)-(2×1), with one H on each dimer atom", "sort": "an etchant's first reaction at a bond", "process": "chemical etching, by neutral molecules or atoms in a vacuum, with no ions, light or solvent", "equation": "the surface + H(g) → H (on its neighbour Si49), with the surface's Si42–Si49 parted", "notation": "A star marks an atom that is bound to the rest of the solid, a dot a dangling bond, and (g) one molecule or atom in the gas.", "surface": "Si₀.₅Ge₀.₅(100)-(2×1), with one H on each dimer atom.", "molecules": ["H, hydrogen atom"], "method": {"slab": "The slab was cut from the bulk crystal, with 7 atomic layers and an H-capped back. The lowest 2 layers and their H are held. For this record DFT relaxed all but the 32 held atoms of the slab's 80 (Ge₂₈Si₂₈H₂₄), in a periodic cell of 11.07 by 11.07 Å at 90° (1.22 nm²) that is 25 Å high.", "dft": "Plane-wave PAW DFT, with a cutoff of 510 eV (around which the plane waves fade out), a 2×2 mesh of k-points shifted from Γ by 0.5 and 0.5 of a step, Gaussian smearing of 0.01 eV and a dipole correction. Each gas is one molecule in a box, at the same cutoff. Structures were converged on r²SCAN+rVV10's own forces, to 0.03 eV/Å unless a doubt says otherwise, by our optimiser, in which a learned potential only chooses the next point. Each energy is then a single point with a search for lower electronic states, magnetic ones included. The values in HSE06-D3(BJ), rev-vdW-DF2 and RPBE are such single points on r²SCAN+rVV10's structures, and not those methods' own minima or saddles. RPBE has no dispersion term, so can put a state that dispersion binds, as it does a large adsorbed molecule, far too high.", "search": "Paths were searched with the potential PET-MAD (PET-MAD-S 1.6, learned from r²SCAN without spin), with D3(BJ) added. From 2 choices of reacting atoms it relaxed 80 poses with the bonds half made, tried to climb from 6 of them to saddles, and drove the bonds from 10 other starts, and found 4 paths, repeats included. The choices were of these sorts: at the reacting atom; at its neighbour. One of the lowest paths was then tried in DFT. A lower path, or another reaction altogether, may exist. Any barrier between the gas and the path's start wasn't searched for in DFT. Beside those counts, a second search from 26 new starts, with another learned potential, offered DFT no further path. Paths that begin after some other reaction were refused.", "clusters": "A value “on a cluster” is the slab's in HSE06-D3(BJ), plus the named method's less HSE06-D3(BJ)'s on H17Ge4Si5, which is cut from each structure around the reacting atoms, with H on its 12 cut bonds. A gas is its own cluster. Those runs are the DFT code's, all-electron and scalar-relativistic, with the functionals in x2c-TZVPPall with added diffuse functions, and with no counterpoise correction. CCSD(T) is on restricted Hartree–Fock orbitals, with a frozen core and frozen natural orbitals, in x2c-TZVPPall, and MP2 adds the step to x2c-QZVPPall with diffuse functions, without extrapolating. Whatever the cluster leaves out, such as most of a molecule's binding by dispersion, stays the hybrid's. As a test of the cut, the change from r²SCAN+rVV10 to HSE06-D3(BJ) in the reaction energy differs by 0.03 eV between cluster and slab, or 3% of that value.", "zero_point_terms": "They are harmonic, from the vibrations of 7 atoms at and around the reacting bonds, with all the others held.", "warnings": "The optimiser's points go through the program's interface for dynamics, which can warn of a trajectory's energy whenever the search jumps to an unrelated structure. A real change of electronic state at a given structure shows against its single point, and is then listed as a doubt."}, "known_errors": ["For five abstractions of H from silanes and germane by H or Br atoms in the gas, whose measured activation energies are 0.03 to 0.22 eV, r²SCAN+rVV10 and HSE06-D3(BJ) gave no barrier, and CCSD(T) on r²SCAN+rVV10's paths was 67% too low, so all missed our mark. The highest step of one atom's removal didn't predict the measured activation energies of eight whole etches of Si and SiO₂, and missed our mark. Three of those, all by halogens or their atoms, had a stage for which no path to a stable product was found, and the other five were off by 0.8 eV on average (about 80%).", "In a random 44 steps with a whole barrier, a harder search from another seed moved that by a mean 0.04 eV (3%), and lowered no highest saddle by over 0.05 eV, but in two it found only a barrier 0.3 or 0.5 eV (5 or 48%) higher. Of eight with a partial or stray path, it lowered one by 1.05 eV (75% of those barriers' mean). Of 11 with no barrier, it gave a saddle in one. ", "Energies are electronic ones, extrapolated to no smearing, with no zero-point, thermal or entropy terms and no spin–orbit coupling. They hold for this slab and coverage, and the slab's size wasn't varied for this case.", "Only this bond was searched, so the etchant may react more easily at another. "], "doubts": ["Semilocal DFT spreads an unpaired electron too widely, which usually lowers a radical's barriers, and can remove them.", "The alloy is one random arrangement, with each layer half Ge and every dimer Si–Ge, whereas Ge gathers at a real face.", "Some of these results are doubtful; see the notes after them."], "reacting_bonds": {"mechanism_searched": "A search for the cleavage of just this bond found no path from the whole etchant and surface. So this one asked only for the radical's binding to either of its atoms, and the equation tells what followed. A further try then did find a path for that cleavage, which has a record of its own.", "how_the_search_began": "at its neighbour", "bonds_to_form": ["Si49–H81"]}, "outcome": "No barrier was found along this path. DFT followed it downhill to the reacted state. It starts 0.07 eV below the reactants apart, with the gas's nearest atom 2.5 Å from one of the surface's.", "values": [{"quantity": "barrier from the path's start to its end", "definition": "No saddle was found, in r²SCAN+rVV10. The other methods didn't test that.", "eV": {"r²SCAN+rVV10": 0.0}}, {"quantity": "reaction energy", "definition": "The energy of the path's end less that of the reactants apart. It's negative where the step releases energy. The product is the minimum in which this path ends, and may not be the lowest.", "eV": {"r²SCAN+rVV10": -1.03, "CCSD(T) on a cluster": -0.95, "HSE06-D3(BJ)": -0.96, "rev-vdW-DF2": -1.13, "RPBE": -0.92, "ωB97M-V on a cluster": -1.01}, "agreement": "The slab's 3 methods with dispersion agree on the sign, and span 0.17 eV, or 17% of r²SCAN+rVV10's value. RPBE, without dispersion, has the same sign as r²SCAN+rVV10.", "zero_point_term_to_add_eV": {"r²SCAN+rVV10": 0.19}}], "states": {"about": "All of these are r²SCAN+rVV10's, unless a key names another method. An atom's number is its place in the cell, and a bonded neighbour is any atom within about 1.3 times the sum of the covalent radii, which at a saddle can be a mere contact. Energies count from the surface before the step, with any arriving gas far away. Stiff vibrations are the harmonic ones above 1300 cm⁻¹, of the atoms around the reacting bonds alone. Bader's charges are left out where their basins were doubtful, and on a slab with covalent bonds between like atoms, where their signs can mislead. Löwdin's are on another scale, and are too positive by the electrons that their orbitals miss, as their mean shows. Atoms' moments are Hirshfeld's. A slab's gap and edges are those of the whole thin slab at its k-points, surface states and underside included, so they aren't the material's own. Those points omit Γ, so they can overstate even the slab's gap, and serve only to compare states. The dipole is the whole cell's, and is positive where its positive end is on top.", "in_order": [{"state": "the surface before the step", "is": "a minimum", "stiff_vibrations_per_cm": [2055, 2159], "bonded_neighbours_Å": {"Si49": "H73 1.49, Si42 2.36, Ge41 2.40, Ge52 2.45"}, "loewdin_charges_e": {"Si49": 0.2, "mean of all atoms": 0.03}, "gap_eV": {"r²SCAN+rVV10": 1.68, "HSE06-D3(BJ)": 2.07}, "band_edges_from_the_vacuum_eV": {"r²SCAN+rVV10": {"highest_filled": -5.06, "lowest_empty": -3.38}, "HSE06-D3(BJ)": {"highest_filled": -5.27, "lowest_empty": -3.2}}, "dipole_e_Å": 0.01}, {"state": "the arriving gas", "is": "an atom of H", "bonded_neighbours_Å": {"H81": "none"}, "loewdin_charges_e": {"H81": 0.0, "mean of all atoms": 0.0}, "moments_muB": {"molecule": 1.0, "H81": 1.0}}, {"state": "the path's start", "is": "no minimum, but the point from which DFT's free relaxation began, as the potential's search placed it", "energy_eV": -0.07, "lengths_Å": {"Si49–H81": 3.37}}, {"state": "the path's end", "is": "a minimum", "energy_eV": -1.03, "lengths_Å": {"Si49–H81": 1.5}, "stiff_vibrations_per_cm": [2048, 2123, 2183], "bonded_neighbours_Å": {"Si49": "H73 1.49, H81 1.50, Ge41 2.42, Ge52 2.42", "H81": "Si49 1.50"}, "loewdin_charges_e": {"Si49": 0.3, "H81": -0.07, "mean of all atoms": 0.03}, "moments_muB": {"cell": -1.0, "Si42": -0.5}, "gap_eV": {"r²SCAN+rVV10": 0.87, "HSE06-D3(BJ)": 1.16}, "dipole_e_Å": -0.02, "other_bonds_since_the_reactants": "Si42–Si49 parted"}]}, "structures": {"about": "Positions in Å of the reacting groups and the atoms that hold them, with the vacuum along +z. The minima and saddles are r²SCAN+rVV10's. The slab is periodic in its plane, so two bonded atoms may be printed a cell apart.", "the path's start": "Ge41 4.22 4.08 13.95; Si42 6.99 6.84 13.84; Si49 6.06 5.08 15.11; Ge52 7.77 3.32 15.16; H73 5.72 5.50 16.50; H81 5.45 3.64 18.08", "the path's end": "Ge41 4.27 4.06 14.02; Si42 7.02 6.94 13.74; Si49 5.90 4.48 15.76; Ge52 7.87 3.17 15.23; H73 6.13 5.85 16.28; H81 5.34 3.71 16.91"}, "notes_on_the_results": {"doubts": ["By the path's end, Si42–Si49 parted too. The search didn't ask for that, and the energies include it."]}, "run_times": ["search for the step's paths with the learned potential PET-MAD and D3(BJ), 2 runs (81 atoms): 222 to 2,098 s each on 16 vCPUs (AMD EPYC).", "starts for a second search with the learned potential PET-MAD and D3(BJ), 2 runs (81 atoms): 152 to 239 s each on 8 vCPUs (AMD EPYC).", "searches for saddles and their ends with a learned potential, and not DFT, 2 runs (81 atoms): 26 to 66 s each on one shared H100.", "r²SCAN+rVV10 relaxation, with the learned potential PET-MAD choosing the steps, 4 runs (80 to 81 atoms): 45 to 766 s each on 16 vCPUs (AMD EPYC, Intel Xeon).", "r²SCAN+rVV10 single point, with a search for lower electronic states, 8 runs (80 to 81 atoms): 102 to 238 s each on 16 vCPUs (AMD EPYC).", "r²SCAN+rVV10 relaxation of a molecule in the DFT code, with the learned potential PET-MAD choosing the steps (1 atoms): 36 s on 8 vCPUs (AMD EPYC).", "r²SCAN+rVV10 single point of a molecule in the DFT code, with a search for lower electronic states (1 atoms): 39 s on 8 vCPUs (AMD EPYC).", "r²SCAN+rVV10 search for saddles and their ends in the DFT code, with the learned potential PET-MAD choosing the steps, 2 runs (81 atoms): 583 to 3,519 s each on 16 vCPUs (AMD EPYC).", "search for the lowest product with the learned potential PET-MAD and D3(BJ) (81 atoms): 205 s on 16 vCPUs (AMD EPYC).", "rev-vdW-DF2 single point of a molecule in the DFT code, with a search for lower electronic states (1 atoms): 11 s on 8 vCPUs (AMD EPYC).", "RPBE single point of a molecule in the DFT code, with a search for lower electronic states (1 atoms): 8 s on 8 vCPUs (AMD EPYC).", "HSE06-D3(BJ) single point of a molecule in the DFT code, with a search for lower electronic states (1 atoms): 8 s on 8 vCPUs (AMD EPYC).", "rev-vdW-DF2 single point, with a search for lower electronic states, 4 runs (80 to 81 atoms): 64 to 107 s each on 16 vCPUs (AMD EPYC).", "RPBE single point, with a search for lower electronic states, 4 runs (80 to 81 atoms): 60 to 99 s each on 16 vCPUs (AMD EPYC, Intel Xeon).", "HSE06-D3(BJ) single point, with a search for lower electronic states, 3 runs (80 to 81 atoms): 18 to 21 s each on one H200.", "r²SCAN+rVV10 force constants by finite differences in the DFT code, 5 runs (80 to 81 atoms): 272 to 3,208 s each on 16 vCPUs (AMD EPYC, Intel Xeon).", "r²SCAN+rVV10 force constants by finite differences in the DFT code (1 atoms): 29 s on 8 vCPUs (AMD EPYC).", "single points of a molecule or a capped cluster in HSE06-D3(BJ), ωB97M-V, r²SCAN+rVV10, in a triple-zeta basis, in the DFT code, 3 runs (1 to 26 atoms): 4 to 68 s each on 8 vCPUs (AMD EPYC).", "CCSD(T) of a molecule or a capped cluster in a triple-zeta basis, with MP2 in a quadruple-zeta one, in the DFT code, 2 runs (25 to 26 atoms): 161 to 657 s each on 32 vCPUs (AMD EPYC).", "CCSD(T) of a molecule or a capped cluster in a triple-zeta basis, with MP2 in a quadruple-zeta one, in the DFT code (1 atoms): 3 s on 8 vCPUs (AMD EPYC).", "search for open lines to the bond with the learned potential PET-MAD and D3(BJ) (81 atoms): 367 s on 16 vCPUs (AMD EPYC).", "r²SCAN+rVV10 search for a direct attack in the DFT code, with the learned potential PET-MAD choosing the steps, 5 runs (81 atoms): 332 to 3,974 s each on 16 vCPUs (AMD EPYC, Intel Xeon).", "first guesses at the step's saddles with the learned potential PET-MAD and D3(BJ) (81 atoms): 157 s on 16 vCPUs (AMD EPYC).", "relaxations with a learned potential, and not DFT (81 atoms): 18 s on one shared H100.", "checks of the proposed structures with the learned potential PET-MAD and D3(BJ) (81 atoms): 24 s on 8 vCPUs (AMD EPYC).", "search for an intact product with the learned potential PET-MAD and D3(BJ) (81 atoms): 285 s on 16 vCPUs (AMD EPYC).", "ωB97M-V single point of a molecule in the DFT code, with a search for lower electronic states (1 atoms): 20 s on 8 vCPUs (AMD EPYC).", "ωB97M-V single point, with a search for lower electronic states (80 atoms): 37 s on one H200.", "HSE06-D3(BJ) single point, with a search for lower electronic states (81 atoms): 719 s on 16 vCPUs (Intel Xeon).", "ωB97M-V single point, with a search for lower electronic states (81 atoms): 1,877 s on 16 vCPUs (AMD EPYC)."]}